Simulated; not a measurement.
{"series": "Mo on Ga's site in different crystals, at a charge of −1, as a scatterer of heat", "what_changes": "the host, in order of its own conductivity", "about": "These values are gathered from the members' own records, and the series may have further members that aren't given here. A pair of members is compared in the methods that have both. The methods disagree on it if two put it in opposite orders, each by more than any stated margin, and it's otherwise too close to tell if one is within that margin. Signs are counted likewise. A percentage is null where the mean size is within the margin. Agreement between methods doesn't show that they're right.", "quantities": [{"quantity": "the thermal resistivity that 1e20 defects per cm³ add at 300 K, in m K/kW", "methods_and_checks": ["Each value is from VASP's force constants in that method, our T-matrix for one defect, and phono3py's Boltzmann equation, with our own sum over the three lowest branches. HSE06 and PBEsol take part of their force constants from r²SCAN, so the three aren't independent. Scattering by free carriers is left out, and for dopants that give them the measured added resistivity is typically four times r²SCAN's. For other impurities r²SCAN's is typically off by a factor of 1.6, either way. Both missed our pass mark of 1.5. Defects nearly always lower the conductivity, so the tally of signs says little here."], "members": [{"member": "GaAs", "r²SCAN": 4.29, "HSE06": 3.95, "PBEsol": 6.55}, {"member": "GaP", "r²SCAN": 2.73, "HSE06": 2.69, "PBEsol": 4.23}], "agreement": {"all methods": {"on_each_member's_sign": {"agree": 2, "disagree": 0}, "on_each_pair's_order": {"agree": 1, "disagree": 0}}, "HSE06 against r²SCAN": {"on_each_member's_sign": {"agree": 2, "disagree": 0}, "on_each_pair's_order": {"agree": 1, "disagree": 0}, "mean_difference": -0.19, "mean_absolute_difference_as_percent_of_the_mean_size": 5.4, "mean_absolute_difference_in_changes_between_members_as_percent_of_their_mean_size": 19.2}, "PBEsol against r²SCAN": {"on_each_member's_sign": {"agree": 2, "disagree": 0}, "on_each_pair's_order": {"agree": 1, "disagree": 0}, "mean_difference": 1.88, "mean_absolute_difference_as_percent_of_the_mean_size": 53.6, "mean_absolute_difference_in_changes_between_members_as_percent_of_their_mean_size": 48.7}}}, {"quantity": "the fall in the conductivity, as a mean over directions, at 300 K with 1e20 defects per cm³, in per cent", "methods_and_checks": ["Each value is from VASP's force constants in that method, our T-matrix for one defect, and phono3py's Boltzmann equation, with our own sum over the three lowest branches. HSE06 and PBEsol take part of their force constants from r²SCAN, so the three aren't independent. Scattering by free carriers is left out, and for dopants that give them the measured added resistivity is typically four times r²SCAN's. For other impurities r²SCAN's is typically off by a factor of 1.6, either way. Both missed our pass mark of 1.5. Defects nearly always lower the conductivity, so the tally of signs says little here."], "members": [{"member": "GaAs", "r²SCAN": 15.6, "HSE06": 15.6, "PBEsol": 19.5}, {"member": "GaP", "r²SCAN": 21.9, "HSE06": 23.3, "PBEsol": 29.4}], "agreement": {"margin": 1.0, "all methods": {"on_each_member's_sign": {"agree": 2, "disagree": 0}, "on_each_pair's_order": {"agree": 1, "disagree": 0}}, "HSE06 against r²SCAN": {"on_each_member's_sign": {"agree": 2, "disagree": 0}, "on_each_pair's_order": {"agree": 1, "disagree": 0}, "mean_difference": 0.7, "mean_absolute_difference_as_percent_of_the_mean_size": 3.7, "mean_absolute_difference_in_changes_between_members_as_percent_of_their_mean_size": 22.2}, "PBEsol against r²SCAN": {"on_each_member's_sign": {"agree": 2, "disagree": 0}, "on_each_pair's_order": {"agree": 1, "disagree": 0}, "mean_difference": 5.7, "mean_absolute_difference_as_percent_of_the_mean_size": 30.4, "mean_absolute_difference_in_changes_between_members_as_percent_of_their_mean_size": 57.1}}}, {"quantity": "the guest's mean stiffness against being moved alone, as a change in per cent from that of the atom that it replaces", "methods_and_checks": ["Each value is from VASP's force constants in that method, our T-matrix for one defect, and phono3py's Boltzmann equation, with our own sum over the three lowest branches. HSE06 and PBEsol take part of their force constants from r²SCAN, so the three aren't independent. Scattering by free carriers is left out, and for dopants that give them the measured added resistivity is typically four times r²SCAN's. For other impurities r²SCAN's is typically off by a factor of 1.6, either way. Both missed our pass mark of 1.5."], "members": [{"member": "GaAs", "r²SCAN": 88.0, "HSE06": 77.0, "PBEsol": 96.0}, {"member": "GaP", "r²SCAN": 84.0, "HSE06": 74.0, "PBEsol": 91.0}], "agreement": {"margin": 2.0, "all methods": {"on_each_member's_sign": {"agree": 2, "disagree": 0}, "on_each_pair's_order": {"agree": 1, "disagree": 0}}, "HSE06 against r²SCAN": {"on_each_member's_sign": {"agree": 2, "disagree": 0}, "on_each_pair's_order": {"agree": 1, "disagree": 0}, "mean_difference": -10.5, "mean_absolute_difference_as_percent_of_the_mean_size": 12.2, "mean_absolute_difference_in_changes_between_members_as_percent_of_their_mean_size": 25.0}, "PBEsol against r²SCAN": {"on_each_member's_sign": {"agree": 2, "disagree": 0}, "on_each_pair's_order": {"agree": 1, "disagree": 0}, "mean_difference": 7.5, "mean_absolute_difference_as_percent_of_the_mean_size": 8.7, "mean_absolute_difference_in_changes_between_members_as_percent_of_their_mean_size": 25.0}}}]}